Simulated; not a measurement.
{"material": "amorphous Si₃₃Ge₁₇S₅₀", "nominal_atomic_percent": {"Ge": 17.0, "S": 50.0, "Si": 33.0}, "how_its_cells_were_made": "A learned potential (a NEP) cooled 6 melts of about 100 atoms (starting temperature 1200 K) at 0.7 K/ps, under 0.3 GPa, and another, PET-MAD, annealed them. VASP, in r²SCAN+rVV10 without spin, then relaxed each glass's atoms and volume at 0 K. The melts were cooled under a load, which was chosen to bring six trial glasses near their measured densities. So fast a quench leaves more disorder than a real glass has, and the composition may really crystallise or unmix.", "cells": 6, "density": {"method": "The volume that VASP's r²SCAN+rVV10 gave after the learned potential's quench.", "known_error": "It was about 4% under the measured density in 32 chalcogenide glasses and films.", "g_per_cm3": 2.42}, "thermal_conductivity": {"method": "Calculated by the harmonic theory of Allen and Feldman, in r²SCAN+rVV10 without spin, by our plane-wave PAW DFT code. That relaxed each cell's atoms again at its volume, to 0.003 eV/Å, and found its force constants by perturbation theory, at 300 eV and Γ. They were interpolated to 4×4×4 wavevectors, with the long-ranged forces of the Born charges. Those forces are left out in cell 2, where the filled and empty levels at that k-point, which may be a defect's, lie within 0.5 eV, and the levels there are smeared by 0.05 eV. A mode's diffusivity sums its couplings to the others by the heat flux, and we gave that sum's delta function a Gaussian's standard deviation of 0.74 to 0.77 meV, which is four spacings of the lower half of the modes. The modes have Bose–Einstein statistics, and the structure is frozen at every temperature. Anharmonicity, the long free paths of sound waves, any electrons' heat and a film's interfaces are left out.", "known_error": "It usually reads low, and it failed its check on changes. For about 35 chalcogenide glasses and films at room temperature, it gave a median of about 0.75 of the measured value, and 0.6 to 1.15 for eight in ten. Most bulk selenides read about 0.7, as did Ge₂Sb₂Te₅, the best-measured film, while one laboratory's films and two Te-rich glasses mostly read high. It followed the changes among bulk Ge–Ga–Se glasses, but among like tellurides it did worse than assuming none. Other temperatures are unchecked, and many such glasses soften or crystallise below 600 K.", "numerical_tests": "In tests on about ten chalcogenide cells, another k-point moved the value at 300 K by up to 4%, and the recommended 500 eV by about 1% at most. Leaving out the Born charges' forces lowered it by 2 to 6%. VASP's force constants, with our own sum, gave 7% more in one cell. Twice the atoms moved GeSe₂'s by −1 ± 3%.", "at_300_k_w_per_m_k": 0.25, "its_standard_error_over_the_cells": 0.005, "by_cell_at_300_k_w_per_m_k": {"1": 0.268, "2": 0.235, "3": 0.256, "4": 0.251, "5": 0.245, "6": 0.243}, "thermal_diffusivity_at_300_k_mm2_per_s": 0.185, "by_temperature_w_per_m_k": {"100 K": 0.188, "150 K": 0.217, "200 K": 0.233, "250 K": 0.243, "300 K": 0.25, "400 K": 0.257, "500 K": 0.26, "600 K": 0.262}}, "minimum_thermal_conductivity": {"method": "Cahill and Pohl's formula, for comparison, with the speeds of sound from Voigt's averages of VASP's r²SCAN+rVV10 elastic constants. For those a learned potential proposed how the ions follow a strain.", "known_error": "It reads high. For about 35 chalcogenides, the value at 300 K was a median 1.3 times the measured one, and 1.1 to 2.1 for eight in ten. Such cells' Young's moduli average about 14% under the measured ones, so the speeds are probably a little low.", "longitudinal_and_transverse_speeds_km_per_s": [3.54, 2.07], "at_300_k_w_per_m_k": 0.47, "at_high_temperature_w_per_m_k": 0.49}, "thermodynamics": {"method": "Our harmonic sums over the same r²SCAN+rVV10 modes of our DFT code, at constant volume.", "known_error": "They weren't checked against measurements. They leave out anharmonicity, expansion, the glass transition and the configurational entropy.", "heat_capacity_j_per_g_k": {"100 K": 0.294, "150 K": 0.4, "200 K": 0.474, "250 K": 0.524, "300 K": 0.558, "400 K": 0.598, "500 K": 0.619, "600 K": 0.632}, "vibrational_entropy_at_300_k_j_per_k_and_mole_of_atoms": 26.9, "zero_point_energy_mev_per_atom": 50.5}, "vibrations": {"method": "Our sums over the same harmonic r²SCAN+rVV10 modes and Allen–Feldman diffusivities of our DFT code, with the cells pooled. A participation ratio is 1 where all atoms share a mode's energy equally.", "known_error": "They weren't checked against measurements. In four cells of various glasses, VASP's wavenumbers agreed within about 5 cm⁻¹ (root mean square). So small a cell describes the lowest band poorly, and overstates a localised mode's participation ratio.", "columns": ["per cent of the modes", "their mean diffusivity in mm²/s", "per cent of the conductivity at 300 K", "their mean participation ratio at Γ", "per cent of the infrared intensity at Γ, by the Born charges of cells 1, 3, 4, 5 and 6"], "by_wavenumber_per_cm": {"0 to 50": [5.1, 0.576, 18.6, 0.35, 0.1], "50 to 100": [13.0, 0.346, 28.5, 0.39, 1.0], "100 to 150": [14.3, 0.246, 21.9, 0.4, 2.0], "150 to 200": [12.4, 0.176, 13.2, 0.43, 2.6], "200 to 250": [9.0, 0.119, 6.3, 0.34, 2.5], "250 to 300": [6.0, 0.067, 2.2, 0.21, 2.8], "300 to 350": [5.5, 0.046, 1.3, 0.14, 5.3], "350 to 400": [6.4, 0.045, 1.4, 0.13, 6.9], "400 to 450": [7.6, 0.031, 1.1, 0.12, 13.6], "450 to 500": [6.7, 0.083, 2.3, 0.16, 29.6], "500 to 550": [6.8, 0.078, 2.1, 0.15, 19.7], "550 to 600": [6.1, 0.044, 1.0, 0.11, 12.6], "600 to 650": [1.3, 0.012, 0.0, 0.06, 1.4]}}, "dielectric_response": {"method": "Perturbation theory in r²SCAN+rVV10 by our DFT code, on one shifted k-point, with the ions' part from the harmonic modes at Γ. One soft mode can dominate that part in a cell, so these are medians over cells 1, 3, 4, 5 and 6.", "known_error": "These weren't checked against measurements, and defect levels in a quenched cell's gap can inflate them. In 99 chalcogenide cells the electronic constant was a median 6% above that of a method in VASP, and the static one 9%.", "electronic_dielectric_constant": 5.93, "static_dielectric_constant": 8.07, "mean_born_charges_e": {"Ge": 0.81, "S": -1.5, "Si": 1.83}}, "run_times": ["r²SCAN+rVV10 relaxation, perturbation theory with a field and Allen–Feldman sums in our DFT code, 5 runs (100 atoms): 447 to 519 s each on 16 vCPUs (AMD EPYC).", "r²SCAN+rVV10 relaxation, perturbation theory and Allen–Feldman sums in our DFT code (100 atoms): 373 s on 16 vCPUs (AMD EPYC)."]}